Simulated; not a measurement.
{"formula": "LaWC2", "space_group": "Pnma", "property": "electric field gradients and quadrupole couplings", "method": {"name": "r²SCAN", "program": "dft", "known_error": "In our tests on 74 crystals, 83 quadrupole couplings of various elements lay typically 10% from the measured ones, and within 25% four times in five, though small ones can be far off."}, "notes": ["The gradients are for atoms at rest. Vzz is the tensor's principal value of largest size. A coupling is the size of eQVzz/h, for the isotope's tabulated quadrupole moment Q (Stone, IAEA, INDC(NDS)-0833, 2021). A site's number counts its element's sites in the structure's order.", "Spin–orbit coupling is left out, which can move the gradients at and beside W. In our tests it moved some heavy elements' by next to nothing, and Bi's in Bi₂Se₃ by over half.", "We haven't compared a gradient at W with measurement, so the known error doesn't cover it."], "caution": "Some of these results are doubtful; see the notes after them.", "structure": {"cell": {"a": 5.896, "b": 3.805, "c": 10.687}, "sites": [["La", "4c", 0.0812, 0.25, 0.1442], ["W", "4c", 0.4291, 0.25, 0.8996], ["C", "4c", 0.1394, 0.25, 0.7412], ["C", "4c", 0.1783, 0.25, 0.4535]], "relaxed_in": "r²SCAN", "starting_structure": "a guess, made by putting other elements into another crystal's structure, and relaxing or resizing it with learned potentials"}, "values": {"sites": {"La": {"Vzz_1e21_V_per_m2": 10.6, "asymmetry": 0.61, "Vzz_axis": "at 78° to its shortest bond (to C)", "isotope": "139La", "quadrupole_coupling_size_MHz": 52.9, "highest_NQR_line_MHz": 10.9}, "W": {"Vzz_1e21_V_per_m2": -17.3, "asymmetry": 0.46}, "C1": {"Vzz_1e21_V_per_m2": -0.87, "asymmetry": 0.73}, "C2": {"Vzz_1e21_V_per_m2": 1.58, "asymmetry": 0.88}}}, "ground_state": {"method": "r²SCAN", "program": "dft", "energy_above_hull_meV_per_atom": 65, "magnetic_order": "none"}, "notes_on_the_results": {"notes": ["At W, C1 and C2, a coarser mesh of k-points may change the gradient by up to a quarter, or by 0.04 × 10²¹ V/m² where it is small.", "Where the asymmetry is near 1, Vzz's sign and axis say little."]}, "run_times": {"this_property": ["r²SCAN single point with electric field gradients, 2 runs (16 atoms): 12 s (392 k-points) and 16 s (810 k-points) on 16 vCPUs (AMD EPYC)."]}}